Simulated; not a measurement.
{"formula": "Mg2PdGa6", "space_group": "C2/m", "property": "electric field gradients and quadrupole couplings", "method": {"name": "r²SCAN", "program": "our DFT code", "known_error": "In our tests on 74 crystals, 83 quadrupole couplings of various elements lay typically 10% from the measured ones, and within 25% four times in five, though small ones can be far off."}, "notes": ["The gradients are for atoms at rest. Vzz is the tensor's principal value of largest size. A coupling is the size of eQVzz/h, for the isotope's tabulated quadrupole moment Q (Stone, IAEA, INDC(NDS)-0833, 2021). A site's number counts its element's sites in the structure's order.", "The gradient at Pd is what is left of large parts that cancel. In our repeats of gradients over 0.3 × 10²¹ V/m² that passed our other checks, our DFT code's and VASP's sizes differed by over a quarter at 3 of 36 sites of Pd and 12 of 55 of Pt."], "caution": "Some of these results are doubtful; see the notes after them.", "structure": {"cell": {"a": 9.413, "b": 5.367, "c": 6.252, "beta": 90.08}, "sites": [["Mg", "4i", 0.3348, 0, 0.0892], ["Pd", "2a", 0, 0, 0], ["Ga", "4i", 0.1704, 0, 0.6731], ["Ga", "8j", 0.0863, 0.2561, 0.3289]], "relaxed_in": "r²SCAN", "starting_structure": "a calculated one from the Alexandria database"}, "values": {"sites": {"Mg": {"Vzz_1e21_V_per_m2": 0.97, "asymmetry": 0.15, "isotope": "25Mg", "quadrupole_coupling_size_MHz": 4.64, "highest_NQR_line_MHz": 1.39}, "Pd": {"Vzz_1e21_V_per_m2": -2.33, "asymmetry": 0.03, "isotope": "105Pd", "quadrupole_coupling_size_MHz": 37.2, "highest_NQR_line_MHz": 11.1}, "Ga1": {"Vzz_1e21_V_per_m2": -2.74, "asymmetry": 0.16, "Vzz_axis": "along c", "isotope": "69Ga", "quadrupole_coupling_size_MHz": 11.3, "highest_NQR_line_MHz": 5.69}, "Ga2": {"Vzz_1e21_V_per_m2": -2.66, "asymmetry": 0.45, "Vzz_axis": "along c", "isotope": "69Ga", "quadrupole_coupling_size_MHz": 11.0, "highest_NQR_line_MHz": 5.68}}}, "ground_state": {"method": "r²SCAN", "program": "our DFT code", "energy_above_hull_meV_per_atom": 57, "magnetic_order": "none"}, "notes_on_the_results": {"notes": ["At Ga1, a coarser mesh of k-points changes the gradient by 6%.", "By Löwdin's projections, Ga1's p orbital along the axis of Vzz holds 0.87 electrons, and the two across it 0.74 each on average; Ga2's p orbital along the axis of Vzz holds 0.86 electrons, and the two across it 0.74 each on average. These counts move charge from anions to cations, so they compare only between sites with like neighbours, and to about 0.03 electron. In our tests an imbalance of under 0.2 electron followed the gradient poorly.", "At Mg and Pd, a coarser mesh of k-points may change the gradient by up to a quarter, or by 0.04 × 10²¹ V/m² where it is small.", "The remaining notes are on the crystal's structure and ground state.", "The crystal's structure is within 0.1 Å of space group P-3m1."]}, "run_times": {"this_property": ["Our DFT code, r²SCAN single point with electric field gradients, 2 runs (9 atoms): 13 s (1,152 k-points) and 27 s (2,430 k-points) on 16 vCPUs (AMD EPYC).", "Our DFT code, r²SCAN single point (9 atoms, 576 k-points): 37 s on 16 vCPUs (AMD EPYC).", "Together these used 21 vCPU-minutes."]}}